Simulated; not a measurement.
{"material": "amorphous As₂₇Se₄₃S₃₀", "nominal_atomic_percent": {"As": 27.0, "S": 30.0, "Se": 43.0}, "how_its_cells_were_made": "A learned potential (a NEP) cooled 6 melts of about 100 atoms (starting temperature 1200 K) at 0.7 K/ps, under 0.3 GPa, and another, PET-MAD, annealed them. VASP, in r²SCAN+rVV10 without spin, then relaxed each glass's atoms and volume at 0 K. The melts were cooled under a load, which was chosen to bring six trial glasses near their measured densities. So fast a quench leaves more disorder than a real glass has, and the composition may really crystallise or unmix.", "cell": "Number 1 of 6. One cell's values scatter about the glass's.", "atoms_in_the_cell": {"As": 26, "S": 29, "Se": 42}, "structure": {"method": "A learned potential's quench, last relaxed in r²SCAN+rVV10 by our DFT code.", "cubic_cell_side_angstrom": 14.03, "positions_angstrom": {"As": [[3.75, 0.51, 7.7], [6.17, 7.7, 9.83], [7.47, 8.91, 0.22], [0.59, 0.99, 0.05], [10.12, 3.73, 8.97], [14.02, 3.97, 10.92], [9.6, 6.05, 0.75], [11.06, 11.09, 10.87], [1.48, 4.58, 4.15], [3.34, 3.1, 0.41], [9.97, 0.55, 6.56], [3.87, 5.12, 9.65], [13.14, 0.49, 7.32], [6.92, 1.3, 8.3], [7.55, 10.41, 8.34], [0.32, 0.73, 11.06], [6.03, 11.38, 11.99], [8.57, 13.11, 13.22], [9.71, 10.15, 5.83], [10.11, 6.74, 11.34], [12.77, 2.95, 3.21], [11.82, 5.42, 8.19], [10.01, 4.72, 5.12], [13.98, 9.36, 10.66], [7.56, 2.25, 11.52], [1.58, 9.92, 3.56]], "S": [[8.96, 1.0, 0.35], [6.45, 12.62, 13.88], [9.66, 8.3, 0.38], [2.97, 7.32, 5.55], [5.35, 6.18, 8.33], [8.17, 0.08, 11.19], [7.71, 9.82, 12.17], [1.76, 2.61, 10.86], [0.64, 8.02, 2.71], [12.62, 2.18, 11.26], [2.94, 10.36, 1.79], [2.3, 2.47, 3.96], [0.51, 13.89, 8.93], [5.04, 4.59, 11.53], [6.6, 6.06, 5.02], [11.22, 6.24, 2.41], [13.59, 3.82, 5.16], [10.72, 13.11, 4.98], [0.18, 8.65, 0.76], [2.45, 8.34, 7.23], [11.96, 6.73, 10.04], [6.25, 7.67, 3.83], [13.64, 11.07, 3.11], [4.35, 12.67, 6.61], [1.13, 3.17, 0.69], [1.37, 11.17, 10.78], [13.3, 9.2, 6.01], [11.24, 13.51, 8.14], [12.12, 7.87, 5.04]], "Se": [[3.01, 7.23, 10.63], [4.09, 2.86, 2.78], [12.59, 10.58, 9.1], [2.91, 5.14, 6.01], [8.44, 11.58, 2.73], [7.33, 10.14, 5.94], [7.19, 2.2, 13.91], [13.83, 4.13, 8.51], [5.13, 2.38, 11.1], [11.78, 13.26, 11.84], [9.67, 13.65, 3.13], [5.25, 2.23, 6.84], [3.63, 0.79, 13.74], [14.02, 13.11, 3.83], [5.01, 12.93, 3.12], [0.3, 8.05, 7.65], [12.24, 9.64, 12.37], [5.89, 5.61, 1.04], [9.95, 9.99, 3.41], [8.71, 3.82, 6.99], [7.98, 4.77, 3.82], [2.2, 13.84, 1.32], [12.86, 4.95, 1.78], [10.47, 2.76, 3.72], [4.86, 10.58, 2.81], [12.62, 12.43, 13.93], [10.2, 7.77, 6.22], [4.65, 7.02, 2.4], [2.75, 6.64, 12.91], [8.67, 5.22, 10.16], [5.34, 13.79, 9.4], [3.3, 13.11, 4.7], [0.4, 12.79, 6.15], [2.36, 11.2, 12.74], [12.54, 0.41, 1.16], [4.31, 9.87, 12.78], [0.46, 6.91, 13.47], [11.09, 5.29, 13.02], [6.5, 6.94, 13.2], [8.32, 8.13, 8.8], [5.31, 9.81, 8.97], [7.84, 13.6, 6.92]]}}, "density": {"method": "The volume that VASP's r²SCAN+rVV10 gave after the learned potential's quench.", "known_error": "It was about 4% under the measured density in 32 chalcogenide glasses and films.", "g_per_cm3": 3.72}, "thermal_conductivity": {"method": "Calculated by the harmonic theory of Allen and Feldman, in r²SCAN+rVV10 without spin, by our plane-wave PAW DFT code. That relaxed the cell's atoms again at its volume, to 0.003 eV/Å, and found its force constants by perturbation theory, at 300 eV and Γ. They were interpolated to 4×4×4 wavevectors, with the long-ranged forces of the Born charges. A mode's diffusivity sums its couplings to the others by the heat flux, and we gave that sum's delta function a Gaussian's standard deviation of 0.46 meV, which is four spacings of the lower half of the modes. The modes have Bose–Einstein statistics, and the structure is frozen at every temperature. Anharmonicity, the long free paths of sound waves, any electrons' heat and a film's interfaces are left out.", "known_error": "It usually reads low, and it failed its check on changes. For about 35 chalcogenide glasses and films at room temperature, it gave a median of about 0.75 of the measured value, and 0.6 to 1.15 for eight in ten. Most bulk selenides read about 0.7, as did Ge₂Sb₂Te₅, the best-measured film, while one laboratory's films and two Te-rich glasses mostly read high. It followed the changes among bulk Ge–Ga–Se glasses, but among like tellurides it did worse than assuming none. Other temperatures are unchecked, and many such glasses soften or crystallise below 600 K.", "at_300_k_w_per_m_k": 0.137, "along_x_y_and_z_at_300_k_w_per_m_k": [0.136, 0.127, 0.15], "by_temperature_w_per_m_k": {"100 K": 0.126, "150 K": 0.132, "200 K": 0.135, "250 K": 0.136, "300 K": 0.137, "400 K": 0.138, "500 K": 0.139, "600 K": 0.139}}, "dielectric_response": {"method": "Perturbation theory in r²SCAN+rVV10 by our DFT code, on one shifted k-point, with the ions' part from the harmonic modes at Γ. One soft mode can dominate that part in a cell.", "known_error": "These weren't checked against measurements, and defect levels in a quenched cell's gap can inflate them. In 99 chalcogenide cells the electronic constant was a median 6% above that of a method in VASP, and the static one 9%.", "electronic_dielectric_constant": 6.83, "static_dielectric_constant": 8.85, "mean_born_charges_e": {"As": 1.7, "S": -0.88, "Se": -0.45}}, "run_times": ["r²SCAN+rVV10 relaxation, perturbation theory with a field and Allen–Feldman sums in our DFT code (97 atoms): 774 s on 16 vCPUs (AMD EPYC)."]}